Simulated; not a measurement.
{"material": "amorphous Al₀.₈Si₀.₂O₀.₃₆N₀.₈₃ on 4H-SiC", "family": "amorphous insulators on GaN and silicon carbide", "design": {"channel": "4H-SiC", "host": "Al", "guest": "Si", "share": 0.2, "nitrogen": 0.7}, "what": "one periodic stack of amorphous Al₀.₈Si₀.₂O₀.₃₆N₀.₈₃ and 4H-SiC(0001), with two interfaces", "formula": "Al48C120H24N56O24Si132", "method": "Quenched from the melt with the learned potential PET-MAD, and partly relaxed in r²SCAN with the channel's inner planes held. The barriers use this stack's line-up, HSE06 edges for the channel, and dielectric-dependent PBE0 edges for the vibrating glass. The channel is two mirrored halves, whose backs are capped with hydrogen and face each other across a gap.", "check_against_measurements": {"summary": "Barriers for holes were compared with 18 photoemission values from three groups, mostly of simple oxides on GaN. A change of insulator within one group's values was 0.63 eV off, against 1.03 eV for predicting no change, but among the metal oxides alone it was hardly better than predicting no change. Barriers for electrons failed the same check (1.6 eV off, no better than no change), and oxynitrides, the interface's own dipole and the other properties are unchecked.", "properties": {"barrier for holes": {"bar": "missed, with an error in a change of 0.63 eV, where 0.5 was allowed and predicting no change gives 1.03", "least_change_taken_as_resolved": "0.65 eV"}}, "failed": {"barrier for electrons": "an error in a change of 1.63 eV, against a bar of 0.50 and 1.60 for predicting no change"}}, "known_limit": "Against 12 measured cases on GaN and SiC, ten of this method's conduction edges were within about 0.8 eV, as often high as low. MgO's was about 3 eV too low, and that of an oxide of Al and Ti 1.5 eV too high. So a change in the barrier for electrons between insulators was no better than predicting none.", "caveats": ["By our own rule, a cell is partly crystallised if its cations' strongest Bragg peak is over half a perfect crystal's. Glassy ones have 0.15 to 0.4 of it, and some lie between.", "The hybrid's gaps of these glasses can miss those of real films by about 2 eV either way. Silica's is 9.9 eV against a measured 8.9 (Afanas'ev and Stesmans, 2000), and MgO's barriers on GaN are 2.3 eV for holes and 0.1 for electrons, against a measured 1.2 and 2.8 (Supardan and colleagues, 2019)."], "quench_ps": 13.8, "partly_crystallised": false, "strongest_bragg_peak_of_the_cations": 0.267, "barriers_ev": {"electrons": 1.143, "holes": 0.282}, "r2scan_gap_at_one_k_point_ev": 1.172, "largest_force_left_ev_angstrom": 0.04, "structure_from_learned_potential": {"lattice_angstrom": [[9.228, 5.328, 0.0], [-9.228, 5.328, 0.0], [0.0, 0.0, 45.136]], "sites_fractional": [["Si", 0.9957, 0.4977, 0.6074], ["Si", 0.1623, 0.8292, 0.6088], ["Si", 0.9968, 0.9977, 0.6084], ["Si", 0.1634, 0.3331, 0.6073], ["Si", 0.3296, 0.6657, 0.6077], ["Si", 0.3315, 0.1662, 0.6062], ["Si", 0.5007, 0.4991, 0.6079], ["Si", 0.6648, 0.8307, 0.6077], ["Si", 0.4965, 0.9949, 0.6078], ["Si", 0.6633, 0.328, 0.6049], ["Si", 0.8315, 0.6653, 0.6065], ["Si", 0.8317, 0.1624, 0.6072], ["C", 0.163, 0.6633, 0.5935], ["C", 0.33, 0.9978, 0.5942], ["C", 0.1646, 0.1661, 0.5935], ["C", 0.3327, 0.4991, 0.5942], ["C", 0.4971, 0.8293, 0.5934], ["C", 0.4981, 0.3323, 0.5929], ["C", 0.6642, 0.6651, 0.5932], ["C", 0.8305, 0.9966, 0.5932], ["C", 0.6646, 0.1623, 0.5927], ["C", 0.8314, 0.4973, 0.5926], ["C", 0.9987, 0.8325, 0.5937], ["C", 0.9973, 0.332, 0.5936], ["Si", 0.1659, 0.666, 0.5516], ["Si", 0.3324, 0.9993, 0.5518], ["Si", 0.166, 0.1664, 0.5515], ["Si", 0.3335, 0.5001, 0.5517], ["Si", 0.4996, 0.8326, 0.5516], ["Si", 0.4996, 0.3335, 0.551], ["Si", 0.666, 0.6666, 0.5514], ["Si", 0.8326, 0.9991, 0.5515], ["Si", 0.6664, 0.1655, 0.5512], ["Si", 0.8336, 0.4997, 0.551], ["Si", 0.0, 0.8335, 0.5518], ["Si", 0.9995, 0.3333, 0.5514], ["C", 0.1667, 0.5, 0.5375], ["C", 0.3333, 0.8333, 0.5375], ["C", 0.1667, 1.0, 0.5375], ["C", 0.3333, 0.3333, 0.5375], ["C", 0.5, 0.6667, 0.5375], ["C", 0.5, 0.1667, 0.5375], ["C", 0.6667, 0.5, 0.5375], ["C", 0.8333, 0.8333, 0.5375], ["C", 0.6667, 1.0, 0.5375], ["C", 0.8333, 0.3333, 0.5375], ["C", 0.0, 0.6667, 0.5375], ["C", 0.0, 0.1667, 0.5375], ["Si", 0.1667, 0.5, 0.4956], ["Si", 0.3333, 0.8333, 0.4956], ["Si", 0.1667, 1.0, 0.4956], ["Si", 0.3333, 0.3333, 0.4956], ["Si", 0.5, 0.6667, 0.4956], ["Si", 0.5, 0.1667, 0.4956], ["Si", 0.6667, 0.5, 0.4956], ["Si", 0.8333, 0.8333, 0.4956], ["Si", 0.6667, 1.0, 0.4956], ["Si", 0.8333, 0.3333, 0.4956], ["Si", 0.0, 0.6667, 0.4956], ["Si", 0.0, 0.1667, 0.4956], ["C", 0.1667, 0.6667, 0.4816], ["C", 0.3333, 0.0, 0.4816], ["C", 0.1667, 0.1667, 0.4816], ["C", 0.3333, 0.5, 0.4816], ["C", 0.5, 0.8333, 0.4816], ["C", 0.5, 0.3333, 0.4816], ["C", 0.6667, 0.6667, 0.4816], ["C", 0.8333, 0.0, 0.4816], ["C", 0.6667, 0.1667, 0.4816], ["C", 0.8333, 0.5, 0.4816], ["C", 0.0, 0.8333, 0.4816], ["C", 0.0, 0.3333, 0.4816], ["Si", 0.1667, 0.6667, 0.4398], ["Si", 0.3333, 0.0, 0.4398], ["Si", 0.1667, 0.1667, 0.4398], ["Si", 0.3333, 0.5, 0.4398], ["Si", 0.5, 0.8333, 0.4398], ["Si", 0.5, 0.3333, 0.4398], ["Si", 0.6667, 0.6667, 0.4398], ["Si", 0.8333, 0.0, 0.4398], ["Si", 0.6667, 0.1667, 0.4398], ["Si", 0.8333, 0.5, 0.4398], ["Si", 0.0, 0.8333, 0.4398], ["Si", 0.0, 0.3333, 0.4398], ["C", 1.0, 0.5, 0.426], ["C", 0.1667, 0.8333, 0.426], ["C", 0.0, 0.0, 0.426], ["C", 0.1667, 0.3333, 0.426], ["C", 0.3333, 0.6667, 0.426], ["C", 0.3333, 0.1667, 0.426], ["C", 0.5, 0.5, 0.426], ["C", 0.6667, 0.8333, 0.426], ["C", 0.5, 1.0, 0.426], ["C", 0.6667, 0.3333, 0.426], ["C", 0.8333, 0.6667, 0.426], ["C", 0.8333, 0.1667, 0.426], ["Si", 1.0, 0.5, 0.384], ["Si", 0.1667, 0.8333, 0.384], ["Si", 0.0, 0.0, 0.384], ["Si", 0.1667, 0.3333, 0.384], ["Si", 0.3333, 0.6667, 0.384], ["Si", 0.3333, 0.1667, 0.384], ["Si", 0.5, 0.5, 0.384], ["Si", 0.6667, 0.8333, 0.384], ["Si", 0.5, 1.0, 0.384], ["Si", 0.6667, 0.3333, 0.384], ["Si", 0.8333, 0.6667, 0.384], ["Si", 0.8333, 0.1667, 0.384], ["C", 0.1667, 0.6667, 0.37], ["C", 0.3333, 0.0, 0.37], ["C", 0.1667, 0.1667, 0.37], ["C", 0.3333, 0.5, 0.37], ["C", 0.5, 0.8333, 0.37], ["C", 0.5, 0.3333, 0.37], ["C", 0.6667, 0.6667, 0.37], ["C", 0.8333, 0.0, 0.37], ["C", 0.6667, 0.1667, 0.37], ["C", 0.8333, 0.5, 0.37], ["C", 0.0, 0.8333, 0.37], ["C", 0.0, 0.3333, 0.37], ["H", 0.1667, 0.6667, 0.3463], ["H", 0.3333, 0.0, 0.3463], ["H", 0.1667, 0.1667, 0.3463], ["H", 0.3333, 0.5, 0.3463], ["H", 0.5, 0.8333, 0.3463], ["H", 0.5, 0.3333, 0.3463], ["H", 0.6667, 0.6667, 0.3463], ["H", 0.8333, 0.0, 0.3463], ["H", 0.6667, 0.1667, 0.3463], ["H", 0.8333, 0.5, 0.3463], ["H", 0.0, 0.8333, 0.3463], ["H", 0.0, 0.3333, 0.3463], ["Si", 0.002, 0.5074, 0.0004], ["Si", 0.1663, 0.843, 0.9994], ["Si", 0.9975, 0.0031, 0.0009], ["Si", 0.162, 0.3328, 0.9977], ["Si", 0.337, 0.6776, 0.999], ["Si", 0.3349, 0.1765, 0.998], ["Si", 0.5019, 0.5017, 0.9999], ["Si", 0.6683, 0.8373, 0.0007], ["Si", 0.5027, 0.0118, 0.999], ["Si", 0.678, 0.3399, 0.9988], ["Si", 0.8373, 0.6739, 0.0019], ["Si", 0.8318, 0.1678, 0.0], ["C", 0.1706, 0.6747, 0.0126], ["C", 0.3337, 0.0078, 0.0132], ["C", 0.1672, 0.1715, 0.0134], ["C", 0.3334, 0.5047, 0.0115], ["C", 0.5016, 0.8402, 0.0131], ["C", 0.505, 0.3383, 0.0126], ["C", 0.6666, 0.6689, 0.0139], ["C", 0.8317, 0.0024, 0.0149], ["C", 0.6689, 0.172, 0.0142], ["C", 0.8375, 0.5074, 0.0146], ["C", 0.0013, 0.838, 0.0152], ["C", 0.9996, 0.3379, 0.0131], ["Si", 0.168, 0.6684, 0.0556], ["Si", 0.3332, 0.0017, 0.0552], ["Si", 0.167, 0.1675, 0.0553], ["Si", 0.3332, 0.5008, 0.0551], ["Si", 0.5, 0.8347, 0.0556], ["Si", 0.5009, 0.3339, 0.0552], ["Si", 0.6665, 0.6667, 0.0561], ["Si", 0.8328, 0.0003, 0.0562], ["Si", 0.6668, 0.1675, 0.0557], ["Si", 0.8338, 0.5007, 0.0561], ["Si", 0.0007, 0.8343, 0.0564], ["Si", 0.9998, 0.3338, 0.0554], ["C", 0.1667, 0.5, 0.0696], ["C", 0.3333, 0.8333, 0.0696], ["C", 0.1667, 1.0, 0.0696], ["C", 0.3333, 0.3333, 0.0696], ["C", 0.5, 0.6667, 0.0696], ["C", 0.5, 0.1667, 0.0696], ["C", 0.6667, 0.5, 0.0696], ["C", 0.8333, 0.8333, 0.0696], ["C", 0.6667, 1.0, 0.0696], ["C", 0.8333, 0.3333, 0.0696], ["C", 0.0, 0.6667, 0.0696], ["C", 0.0, 0.1667, 0.0696], ["Si", 0.1667, 0.5, 0.1116], ["Si", 0.3333, 0.8333, 0.1116], ["Si", 0.1667, 1.0, 0.1116], ["Si", 0.3333, 0.3333, 0.1116], ["Si", 0.5, 0.6667, 0.1116], ["Si", 0.5, 0.1667, 0.1116], ["Si", 0.6667, 0.5, 0.1116], ["Si", 0.8333, 0.8333, 0.1116], ["Si", 0.6667, 1.0, 0.1116], ["Si", 0.8333, 0.3333, 0.1116], ["Si", 0.0, 0.6667, 0.1116], ["Si", 0.0, 0.1667, 0.1116], ["C", 0.1667, 0.6667, 0.1255], ["C", 0.3333, 0.0, 0.1255], ["C", 0.1667, 0.1667, 0.1255], ["C", 0.3333, 0.5, 0.1255], ["C", 0.5, 0.8333, 0.1255], ["C", 0.5, 0.3333, 0.1255], ["C", 0.6667, 0.6667, 0.1255], ["C", 0.8333, 0.0, 0.1255], ["C", 0.6667, 0.1667, 0.1255], ["C", 0.8333, 0.5, 0.1255], ["C", 0.0, 0.8333, 0.1255], ["C", 0.0, 0.3333, 0.1255], ["Si", 0.1667, 0.6667, 0.1674], ["Si", 0.3333, 0.0, 0.1674], ["Si", 0.1667, 0.1667, 0.1674], ["Si", 0.3333, 0.5, 0.1674], ["Si", 0.5, 0.8333, 0.1674], ["Si", 0.5, 0.3333, 0.1674], ["Si", 0.6667, 0.6667, 0.1674], ["Si", 0.8333, 0.0, 0.1674], ["Si", 0.6667, 0.1667, 0.1674], ["Si", 0.8333, 0.5, 0.1674], ["Si", 0.0, 0.8333, 0.1674], ["Si", 0.0, 0.3333, 0.1674], ["C", 1.0, 0.5, 0.1812], ["C", 0.1667, 0.8333, 0.1812], ["C", 0.0, 0.0, 0.1812], ["C", 0.1667, 0.3333, 0.1812], ["C", 0.3333, 0.6667, 0.1812], ["C", 0.3333, 0.1667, 0.1812], ["C", 0.5, 0.5, 0.1812], ["C", 0.6667, 0.8333, 0.1812], ["C", 0.5, 1.0, 0.1812], ["C", 0.6667, 0.3333, 0.1812], ["C", 0.8333, 0.6667, 0.1812], ["C", 0.8333, 0.1667, 0.1812], ["Si", 1.0, 0.5, 0.2231], ["Si", 0.1667, 0.8333, 0.2231], ["Si", 0.0, 0.0, 0.2231], ["Si", 0.1667, 0.3333, 0.2231], ["Si", 0.3333, 0.6667, 0.2231], ["Si", 0.3333, 0.1667, 0.2231], ["Si", 0.5, 0.5, 0.2231], ["Si", 0.6667, 0.8333, 0.2231], ["Si", 0.5, 1.0, 0.2231], ["Si", 0.6667, 0.3333, 0.2231], ["Si", 0.8333, 0.6667, 0.2231], ["Si", 0.8333, 0.1667, 0.2231], ["C", 0.1667, 0.6667, 0.2371], ["C", 0.3333, 0.0, 0.2371], ["C", 0.1667, 0.1667, 0.2371], ["C", 0.3333, 0.5, 0.2371], ["C", 0.5, 0.8333, 0.2371], ["C", 0.5, 0.3333, 0.2371], ["C", 0.6667, 0.6667, 0.2371], ["C", 0.8333, 0.0, 0.2371], ["C", 0.6667, 0.1667, 0.2371], ["C", 0.8333, 0.5, 0.2371], ["C", 0.0, 0.8333, 0.2371], ["C", 0.0, 0.3333, 0.2371], ["H", 0.1667, 0.6667, 0.2608], ["H", 0.3333, 0.0, 0.2608], ["H", 0.1667, 0.1667, 0.2608], ["H", 0.3333, 0.5, 0.2608], ["H", 0.5, 0.8333, 0.2608], ["H", 0.5, 0.3333, 0.2608], ["H", 0.6667, 0.6667, 0.2608], ["H", 0.8333, 0.0, 0.2608], ["H", 0.6667, 0.1667, 0.2608], ["H", 0.8333, 0.5, 0.2608], ["H", 0.0, 0.8333, 0.2608], ["H", 0.0, 0.3333, 0.2608], ["N", 0.1516, 0.8518, 0.9609], ["O", 0.7756, 0.1388, 0.8618], ["Al", 0.8018, 0.6091, 0.7215], ["Al", 0.8356, 0.9947, 0.6631], ["O", 0.9571, 0.7171, 0.8616], ["Al", 0.0311, 0.4707, 0.8189], ["Al", 0.3697, 0.8506, 0.8254], ["N", 0.832, 0.5507, 0.9117], ["N", 0.518, 0.9446, 0.7958], ["O", 0.9684, 0.7274, 0.7073], ["N", 0.3264, 0.6651, 0.6472], ["Al", 0.1168, 0.2274, 0.8277], ["O", 0.2901, 0.6145, 0.8716], ["Al", 0.6751, 0.6648, 0.6634], ["N", 0.1631, 0.6408, 0.7055], ["Al", 0.1395, 0.8083, 0.7224], ["Al", 0.8147, 0.3276, 0.8686], ["Al", 0.1571, 0.6706, 0.665], ["O", 0.8267, 0.1491, 0.9643], ["N", 0.8144, 0.4189, 0.7366], ["N", 0.053, 0.0507, 0.8495], ["O", 0.4746, 0.0727, 0.7457], ["N", 0.9812, 0.8554, 0.9114], ["N", 0.9795, 0.4933, 0.6483], ["Si", 0.8063, 0.1517, 0.7183], ["O", 0.655, 0.9616, 0.9142], ["Si", 0.9825, 0.7064, 0.8968], ["O", 0.7398, 0.4728, 0.689], ["Al", 0.6738, 0.9671, 0.8406], ["N", 0.6573, 0.8233, 0.9615], ["Al", 0.3772, 0.363, 0.8722], ["Al", 0.9588, 0.708, 0.7811], ["Al", 0.9905, 0.3249, 0.6644], ["N", 0.3152, 0.3822, 0.7549], ["N", 0.999, 0.0117, 0.6457], ["N", 0.6572, 0.1471, 0.699], ["N", 0.0142, 0.1322, 0.7581], ["N", 0.4162, 0.026, 0.9101], ["Al", 0.3377, 0.3568, 0.7165], ["Al", 0.6616, 0.472, 0.8864], ["N", 0.7553, 0.8666, 0.8618], ["Si", 0.7805, 0.1128, 0.8985], ["Si", 0.5166, 0.7898, 0.7823], ["O", 0.2696, 0.928, 0.8407], ["Si", 0.3944, 0.3298, 0.9348], ["O", 0.5335, 0.4455, 0.8029], ["N", 0.9611, 0.3022, 0.7043], ["Al", 0.5889, 0.2122, 0.9322], ["O", 0.8062, 0.9989, 0.8111], ["N", 0.7602, 0.691, 0.8222], ["N", 0.5132, 0.7121, 0.8214], ["N", 0.1347, 0.6968, 0.9039], ["O", 0.8454, 0.6838, 0.9642], ["Al", 0.1059, 0.2882, 0.9237], ["N", 0.5071, 0.8255, 0.7031], ["N", 0.6677, 0.8261, 0.6473], ["N", 0.3429, 0.189, 0.9597], ["O", 0.1591, 0.8101, 0.6442], ["Al", 0.1623, 0.1662, 0.6596], ["Al", 0.13, 0.3295, 0.7665], ["N", 0.368, 0.7086, 0.7583], ["N", 0.7577, 0.2542, 0.9087], ["N", 0.6199, 0.2546, 0.7923], ["O", 0.1233, 0.7348, 0.7624], ["N", 0.2322, 0.1648, 0.8018], ["O", 0.5029, 0.9465, 0.8546], ["N", 0.7803, 0.6126, 0.7621], ["Al", 0.876, 0.1281, 0.7826], ["Si", 0.2067, 0.6455, 0.7739], ["N", 0.4991, 0.4958, 0.648], ["Si", 0.5064, 0.6705, 0.953], ["O", 0.3091, 0.944, 0.7011], ["Al", 0.8905, 0.897, 0.8265], ["Al", 0.6536, 0.3095, 0.7139], ["Al", 0.7017, 0.5117, 0.9435], ["Al", 0.825, 0.0006, 0.9458], ["O", 0.1558, 0.3244, 0.9622], ["N", 0.4688, 0.2856, 0.7043], ["Al", 0.6703, 0.822, 0.7224], ["Si", 0.8146, 0.4936, 0.6564], ["Al", 0.4977, 0.3268, 0.6632], ["N", 0.5511, 0.5481, 0.8708], ["N", 0.7112, 0.3583, 0.9616], ["N", 0.2235, 0.6389, 0.8119], ["N", 0.6619, 0.3251, 0.6441], ["Al", 0.3781, 0.3227, 0.7845], ["O", 0.3481, 0.5121, 0.6991], ["O", 0.0032, 0.8813, 0.7961], ["O", 0.6885, 0.6823, 0.7029], ["N", 0.8147, 0.6417, 0.6437], ["N", 0.4069, 0.2073, 0.8544], ["N", 0.9178, 0.5406, 0.8028], ["O", 0.2716, 0.386, 0.8424], ["Al", 0.4106, 0.0384, 0.8699], ["N", 0.7125, 0.4067, 0.853], ["N", 0.8334, 0.1626, 0.6461], ["Al", 0.488, 0.9194, 0.9301], ["Al", 0.164, 0.6178, 0.9384], ["N", 0.0277, 0.3013, 0.8036], ["Al", 0.3319, 0.5761, 0.8367], ["N", 0.1881, 0.1852, 0.6987], ["Al", 0.3166, 0.0141, 0.9451], ["N", 0.5079, 0.9917, 0.645], ["O", 0.1021, 0.4818, 0.7575], ["Al", 0.4995, 0.8309, 0.6617], ["N", 0.162, 0.3388, 0.6466], ["Al", 0.3424, 0.6616, 0.7182], ["Al", 0.3315, 0.5016, 0.6602], ["N", 0.3569, 0.6907, 0.9546], ["Al", 0.2295, 0.0684, 0.8361], ["N", 0.6453, 0.7787, 0.763], ["Al", 0.2964, 0.0967, 0.7136], ["N", 0.2789, 0.3187, 0.9084], ["Si", 0.5872, 0.1011, 0.7735], ["N", 0.1391, 0.9793, 0.7379], ["N", 0.4949, 0.028, 0.9616], ["N", 0.8309, 0.0012, 0.7057], ["Al", 0.1091, 0.0371, 0.7736], ["N", 0.9714, 0.9803, 0.9638], ["Si", 0.1256, 0.5486, 0.8845], ["Al", 0.5625, 0.3131, 0.8266], ["N", 0.9305, 0.1065, 0.9102], ["Al", 0.9388, 0.9668, 0.8843], ["Al", 0.8473, 0.5841, 0.8362], ["Al", 0.6605, 0.6405, 0.7862], ["Al", 0.7693, 0.4312, 0.7751], ["Al", 0.8838, 0.4116, 0.9328], ["N", 0.7445, 0.1225, 0.7554], ["O", 0.0124, 0.5266, 0.9638], ["Si", 0.6385, 0.6941, 0.8476], ["Al", 0.0256, 0.0627, 0.7214], ["N", 0.5497, 0.3588, 0.9177], ["N", 0.9996, 0.454, 0.8585], ["Si", 0.9938, 0.8493, 0.9485], ["N", 0.5081, 0.5122, 0.9587], ["Al", 0.0005, 0.4703, 0.7235], ["Al", 0.6616, 0.1542, 0.6585], ["N", 0.0745, 0.4411, 0.9167], ["O", 0.3336, 0.1876, 0.6436], ["Al", 0.4852, 0.9838, 0.713]]}, "structure_after_r2scan": {"lattice_angstrom": [[9.228, 5.328, 0.0], [-9.228, 5.328, 0.0], [0.0, 0.0, 45.136]], "sites_fractional": [["Si", 0.996, 0.4963, 0.6074], ["Si", 0.1628, 0.8275, 0.6088], ["Si", 0.9978, 0.9961, 0.6085], ["Si", 0.1638, 0.3315, 0.6074], ["Si", 0.3302, 0.6645, 0.6078], ["Si", 0.3319, 0.1646, 0.6063], ["Si", 0.501, 0.4973, 0.608], ["Si", 0.6658, 0.8291, 0.6078], ["Si", 0.4971, 0.9933, 0.608], ["Si", 0.6633, 0.3259, 0.6049], ["Si", 0.8317, 0.6633, 0.6066], ["Si", 0.8321, 0.1608, 0.6072], ["C", 0.1636, 0.662, 0.5936], ["C", 0.3305, 0.9965, 0.5944], ["C", 0.1652, 0.1649, 0.5935], ["C", 0.333, 0.4977, 0.5942], ["C", 0.4977, 0.828, 0.5934], ["C", 0.4986, 0.3308, 0.593], ["C", 0.6647, 0.6636, 0.5932], ["C", 0.8312, 0.9953, 0.5933], ["C", 0.6649, 0.1609, 0.5927], ["C", 0.8315, 0.4956, 0.5926], ["C", 0.9991, 0.8308, 0.5938], ["C", 0.9977, 0.3307, 0.5937], ["Si", 0.1659, 0.6656, 0.5517], ["Si", 0.3325, 0.9991, 0.552], ["Si", 0.1661, 0.1661, 0.5516], ["Si", 0.3336, 0.4999, 0.5518], ["Si", 0.4997, 0.8322, 0.5517], ["Si", 0.4996, 0.3332, 0.5511], ["Si", 0.666, 0.6664, 0.5514], ["Si", 0.8326, 0.9988, 0.5516], ["Si", 0.6664, 0.1652, 0.5512], ["Si", 0.8336, 0.4994, 0.551], ["Si", 0.0001, 0.8332, 0.5519], ["Si", 0.9995, 0.333, 0.5515], ["C", 0.1667, 0.5, 0.5375], ["C", 0.3333, 0.8333, 0.5375], ["C", 0.1667, 1.0, 0.5375], ["C", 0.3333, 0.3333, 0.5375], ["C", 0.5, 0.6667, 0.5375], ["C", 0.5, 0.1667, 0.5375], ["C", 0.6667, 0.5, 0.5375], ["C", 0.8333, 0.8333, 0.5375], ["C", 0.6667, 1.0, 0.5375], ["C", 0.8333, 0.3333, 0.5375], ["C", 0.0, 0.6667, 0.5375], ["C", 0.0, 0.1667, 0.5375], ["Si", 0.1667, 0.5, 0.4956], ["Si", 0.3333, 0.8333, 0.4956], ["Si", 0.1667, 1.0, 0.4956], ["Si", 0.3333, 0.3333, 0.4956], ["Si", 0.5, 0.6667, 0.4956], ["Si", 0.5, 0.1667, 0.4956], ["Si", 0.6667, 0.5, 0.4956], ["Si", 0.8333, 0.8333, 0.4956], ["Si", 0.6667, 1.0, 0.4956], ["Si", 0.8333, 0.3333, 0.4956], ["Si", 0.0, 0.6667, 0.4956], ["Si", 0.0, 0.1667, 0.4956], ["C", 0.1667, 0.6667, 0.4816], ["C", 0.3333, 0.0, 0.4816], ["C", 0.1667, 0.1667, 0.4816], ["C", 0.3333, 0.5, 0.4816], ["C", 0.5, 0.8333, 0.4816], ["C", 0.5, 0.3333, 0.4816], ["C", 0.6667, 0.6667, 0.4816], ["C", 0.8333, 0.0, 0.4816], ["C", 0.6667, 0.1667, 0.4816], ["C", 0.8333, 0.5, 0.4816], ["C", 0.0, 0.8333, 0.4816], ["C", 0.0, 0.3333, 0.4816], ["Si", 0.1667, 0.6667, 0.4398], ["Si", 0.3333, 0.0, 0.4398], ["Si", 0.1667, 0.1667, 0.4398], ["Si", 0.3333, 0.5, 0.4398], ["Si", 0.5, 0.8333, 0.4398], ["Si", 0.5, 0.3333, 0.4398], ["Si", 0.6667, 0.6667, 0.4398], ["Si", 0.8333, 0.0, 0.4398], ["Si", 0.6667, 0.1667, 0.4398], ["Si", 0.8333, 0.5, 0.4398], ["Si", 0.0, 0.8333, 0.4398], ["Si", 0.0, 0.3333, 0.4398], ["C", 1.0, 0.5, 0.426], ["C", 0.1667, 0.8333, 0.426], ["C", 0.0, 0.0, 0.426], ["C", 0.1667, 0.3333, 0.426], ["C", 0.3333, 0.6667, 0.426], ["C", 0.3333, 0.1667, 0.426], ["C", 0.5, 0.5, 0.426], ["C", 0.6667, 0.8333, 0.426], ["C", 0.5, 1.0, 0.426], ["C", 0.6667, 0.3333, 0.426], ["C", 0.8333, 0.6667, 0.426], ["C", 0.8333, 0.1667, 0.426], ["Si", 1.0, 0.5, 0.384], ["Si", 0.1667, 0.8333, 0.384], ["Si", 0.0, 0.0, 0.384], ["Si", 0.1667, 0.3333, 0.384], ["Si", 0.3333, 0.6667, 0.384], ["Si", 0.3333, 0.1667, 0.384], ["Si", 0.5, 0.5, 0.384], ["Si", 0.6667, 0.8333, 0.384], ["Si", 0.5, 1.0, 0.384], ["Si", 0.6667, 0.3333, 0.384], ["Si", 0.8333, 0.6667, 0.384], ["Si", 0.8333, 0.1667, 0.384], ["C", 0.1667, 0.6667, 0.37], ["C", 0.3333, 0.0, 0.37], ["C", 0.1667, 0.1667, 0.37], ["C", 0.3333, 0.5, 0.37], ["C", 0.5, 0.8333, 0.37], ["C", 0.5, 0.3333, 0.37], ["C", 0.6667, 0.6667, 0.37], ["C", 0.8333, 0.0, 0.37], ["C", 0.6667, 0.1667, 0.37], ["C", 0.8333, 0.5, 0.37], ["C", 0.0, 0.8333, 0.37], ["C", 0.0, 0.3333, 0.37], ["H", 0.1667, 0.6667, 0.3463], ["H", 0.3333, 0.0, 0.3463], ["H", 0.1667, 0.1667, 0.3463], ["H", 0.3333, 0.5, 0.3463], ["H", 0.5, 0.8333, 0.3463], ["H", 0.5, 0.3333, 0.3463], ["H", 0.6667, 0.6667, 0.3463], ["H", 0.8333, 0.0, 0.3463], ["H", 0.6667, 0.1667, 0.3463], ["H", 0.8333, 0.5, 0.3463], ["H", 0.0, 0.8333, 0.3463], ["H", 0.0, 0.3333, 0.3463], ["Si", 0.002, 0.5053, 0.0005], ["Si", 0.1663, 0.8411, 0.9996], ["Si", 0.9973, 0.0011, 0.0008], ["Si", 0.1622, 0.3308, 0.9979], ["Si", 0.3372, 0.6748, 0.9991], ["Si", 0.3352, 0.1745, 0.9981], ["Si", 0.502, 0.4998, 0.0001], ["Si", 0.6678, 0.8354, 0.0008], ["Si", 0.5028, 0.0095, 0.9994], ["Si", 0.6784, 0.3377, 0.9988], ["Si", 0.8374, 0.6719, 0.0019], ["Si", 0.8322, 0.1661, 0.0002], ["C", 0.1705, 0.6729, 0.0126], ["C", 0.3339, 0.0059, 0.0134], ["C", 0.1671, 0.1694, 0.0135], ["C", 0.3334, 0.5025, 0.0118], ["C", 0.5013, 0.8384, 0.0134], ["C", 0.5054, 0.3365, 0.0127], ["C", 0.6672, 0.6675, 0.014], ["C", 0.8322, 0.0011, 0.015], ["C", 0.6694, 0.1702, 0.0143], ["C", 0.8375, 0.5057, 0.0146], ["C", 0.0012, 0.8363, 0.0152], ["C", 0.9998, 0.3364, 0.0131], ["Si", 0.168, 0.6681, 0.0554], ["Si", 0.333, 0.0014, 0.0553], ["Si", 0.1667, 0.1669, 0.0553], ["Si", 0.333, 0.5003, 0.055], ["Si", 0.4999, 0.8344, 0.0556], ["Si", 0.501, 0.3336, 0.0552], ["Si", 0.6667, 0.6664, 0.056], ["Si", 0.8327, 0.9999, 0.0561], ["Si", 0.667, 0.1673, 0.0557], ["Si", 0.8338, 0.5005, 0.056], ["Si", 0.0005, 0.8339, 0.0563], ["Si", 0.9997, 0.3334, 0.0553], ["C", 0.1667, 0.5, 0.0696], ["C", 0.3333, 0.8333, 0.0696], ["C", 0.1667, 1.0, 0.0696], ["C", 0.3333, 0.3333, 0.0696], ["C", 0.5, 0.6667, 0.0696], ["C", 0.5, 0.1667, 0.0696], ["C", 0.6667, 0.5, 0.0696], ["C", 0.8333, 0.8333, 0.0696], ["C", 0.6667, 1.0, 0.0696], ["C", 0.8333, 0.3333, 0.0696], ["C", 0.0, 0.6667, 0.0696], ["C", 0.0, 0.1667, 0.0696], ["Si", 0.1667, 0.5, 0.1116], ["Si", 0.3333, 0.8333, 0.1116], ["Si", 0.1667, 1.0, 0.1116], ["Si", 0.3333, 0.3333, 0.1116], ["Si", 0.5, 0.6667, 0.1116], ["Si", 0.5, 0.1667, 0.1116], ["Si", 0.6667, 0.5, 0.1116], ["Si", 0.8333, 0.8333, 0.1116], ["Si", 0.6667, 1.0, 0.1116], ["Si", 0.8333, 0.3333, 0.1116], ["Si", 0.0, 0.6667, 0.1116], ["Si", 0.0, 0.1667, 0.1116], ["C", 0.1667, 0.6667, 0.1255], ["C", 0.3333, 0.0, 0.1255], ["C", 0.1667, 0.1667, 0.1255], ["C", 0.3333, 0.5, 0.1255], ["C", 0.5, 0.8333, 0.1255], ["C", 0.5, 0.3333, 0.1255], ["C", 0.6667, 0.6667, 0.1255], ["C", 0.8333, 0.0, 0.1255], ["C", 0.6667, 0.1667, 0.1255], ["C", 0.8333, 0.5, 0.1255], ["C", 0.0, 0.8333, 0.1255], ["C", 0.0, 0.3333, 0.1255], ["Si", 0.1667, 0.6667, 0.1674], ["Si", 0.3333, 0.0, 0.1674], ["Si", 0.1667, 0.1667, 0.1674], ["Si", 0.3333, 0.5, 0.1674], ["Si", 0.5, 0.8333, 0.1674], ["Si", 0.5, 0.3333, 0.1674], ["Si", 0.6667, 0.6667, 0.1674], ["Si", 0.8333, 0.0, 0.1674], ["Si", 0.6667, 0.1667, 0.1674], ["Si", 0.8333, 0.5, 0.1674], ["Si", 0.0, 0.8333, 0.1674], ["Si", 0.0, 0.3333, 0.1674], ["C", 1.0, 0.5, 0.1812], ["C", 0.1667, 0.8333, 0.1812], ["C", 0.0, 0.0, 0.1812], ["C", 0.1667, 0.3333, 0.1812], ["C", 0.3333, 0.6667, 0.1812], ["C", 0.3333, 0.1667, 0.1812], ["C", 0.5, 0.5, 0.1812], ["C", 0.6667, 0.8333, 0.1812], ["C", 0.5, 1.0, 0.1812], ["C", 0.6667, 0.3333, 0.1812], ["C", 0.8333, 0.6667, 0.1812], ["C", 0.8333, 0.1667, 0.1812], ["Si", 1.0, 0.5, 0.2231], ["Si", 0.1667, 0.8333, 0.2231], ["Si", 0.0, 0.0, 0.2231], ["Si", 0.1667, 0.3333, 0.2231], ["Si", 0.3333, 0.6667, 0.2231], ["Si", 0.3333, 0.1667, 0.2231], ["Si", 0.5, 0.5, 0.2231], ["Si", 0.6667, 0.8333, 0.2231], ["Si", 0.5, 1.0, 0.2231], ["Si", 0.6667, 0.3333, 0.2231], ["Si", 0.8333, 0.6667, 0.2231], ["Si", 0.8333, 0.1667, 0.2231], ["C", 0.1667, 0.6667, 0.2371], ["C", 0.3333, 0.0, 0.2371], ["C", 0.1667, 0.1667, 0.2371], ["C", 0.3333, 0.5, 0.2371], ["C", 0.5, 0.8333, 0.2371], ["C", 0.5, 0.3333, 0.2371], ["C", 0.6667, 0.6667, 0.2371], ["C", 0.8333, 0.0, 0.2371], ["C", 0.6667, 0.1667, 0.2371], ["C", 0.8333, 0.5, 0.2371], ["C", 0.0, 0.8333, 0.2371], ["C", 0.0, 0.3333, 0.2371], ["H", 0.1667, 0.6667, 0.2608], ["H", 0.3333, 0.0, 0.2608], ["H", 0.1667, 0.1667, 0.2608], ["H", 0.3333, 0.5, 0.2608], ["H", 0.5, 0.8333, 0.2608], ["H", 0.5, 0.3333, 0.2608], ["H", 0.6667, 0.6667, 0.2608], ["H", 0.8333, 0.0, 0.2608], ["H", 0.6667, 0.1667, 0.2608], ["H", 0.8333, 0.5, 0.2608], ["H", 0.0, 0.8333, 0.2608], ["H", 0.0, 0.3333, 0.2608], ["N", 0.1522, 0.8511, 0.9612], ["O", 0.7792, 0.1351, 0.8619], ["Al", 0.8063, 0.6025, 0.7214], ["Al", 0.8369, 0.992, 0.6632], ["O", 0.958, 0.7106, 0.8618], ["Al", 0.034, 0.4657, 0.8191], ["Al", 0.3761, 0.8461, 0.8259], ["N", 0.8337, 0.5465, 0.9116], ["N", 0.5214, 0.9409, 0.7959], ["O", 0.9715, 0.7197, 0.7063], ["N", 0.3275, 0.6629, 0.6472], ["Al", 0.1202, 0.2226, 0.8277], ["O", 0.2926, 0.61, 0.8723], ["Al", 0.6757, 0.6617, 0.6636], ["N", 0.1664, 0.6361, 0.7056], ["Al", 0.1413, 0.8031, 0.7225], ["Al", 0.8171, 0.3235, 0.8685], ["Al", 0.158, 0.6688, 0.6653], ["O", 0.8274, 0.1462, 0.9645], ["N", 0.8171, 0.416, 0.7361], ["N", 0.0566, 0.0463, 0.8497], ["O", 0.4776, 0.0683, 0.7461], ["N", 0.9832, 0.8511, 0.9115], ["N", 0.9798, 0.4908, 0.6484], ["Si", 0.8086, 0.1472, 0.7185], ["O", 0.6592, 0.96, 0.9149], ["Si", 0.9843, 0.7018, 0.8968], ["O", 0.7383, 0.4672, 0.6889], ["Al", 0.6775, 0.9613, 0.8411], ["N", 0.6558, 0.8205, 0.9617], ["Al", 0.3795, 0.358, 0.8723], ["Al", 0.9633, 0.7047, 0.7813], ["Al", 0.9912, 0.3222, 0.6644], ["N", 0.3157, 0.3765, 0.755], ["N", 0.0003, 0.0103, 0.6459], ["N", 0.6593, 0.1426, 0.6993], ["N", 0.0162, 0.1262, 0.7582], ["N", 0.4207, 0.0256, 0.9104], ["Al", 0.339, 0.3522, 0.7167], ["Al", 0.6644, 0.4682, 0.8863], ["N", 0.7585, 0.8619, 0.8626], ["Si", 0.7841, 0.11, 0.8985], ["Si", 0.5192, 0.7855, 0.7825], ["O", 0.2747, 0.9236, 0.8409], ["Si", 0.3962, 0.3257, 0.9347], ["O", 0.5366, 0.442, 0.8026], ["N", 0.9629, 0.2981, 0.7043], ["Al", 0.5901, 0.2085, 0.9322], ["O", 0.8087, 0.9929, 0.8115], ["N", 0.7619, 0.6874, 0.8222], ["N", 0.5145, 0.7119, 0.8224], ["N", 0.1361, 0.6921, 0.904], ["O", 0.846, 0.6803, 0.9641], ["Al", 0.1077, 0.2841, 0.9241], ["N", 0.5099, 0.8217, 0.7034], ["N", 0.6688, 0.8236, 0.6473], ["N", 0.3445, 0.1858, 0.9598], ["O", 0.1595, 0.8071, 0.6442], ["Al", 0.1634, 0.164, 0.6597], ["Al", 0.1303, 0.3232, 0.7666], ["N", 0.3703, 0.7039, 0.7586], ["N", 0.7597, 0.2503, 0.9085], ["N", 0.6236, 0.2516, 0.7922], ["O", 0.1261, 0.7298, 0.7624], ["N", 0.2354, 0.1604, 0.8019], ["O", 0.5084, 0.9445, 0.8551], ["N", 0.7863, 0.6103, 0.762], ["Al", 0.8776, 0.1211, 0.7829], ["Si", 0.2089, 0.6401, 0.7742], ["N", 0.4997, 0.4939, 0.648], ["Si", 0.5061, 0.6669, 0.9531], ["O", 0.3117, 0.9392, 0.7015], ["Al", 0.8941, 0.892, 0.8269], ["Al", 0.6542, 0.3037, 0.7143], ["Al", 0.7033, 0.5077, 0.9433], ["Al", 0.8238, 0.9974, 0.9458], ["O", 0.1563, 0.3209, 0.9625], ["N", 0.4694, 0.28, 0.7047], ["Al", 0.6726, 0.8168, 0.7227], ["Si", 0.8151, 0.4908, 0.6565], ["Al", 0.4999, 0.3252, 0.6636], ["N", 0.554, 0.5435, 0.8708], ["N", 0.7128, 0.3546, 0.9616], ["N", 0.2261, 0.633, 0.8121], ["N", 0.663, 0.3221, 0.6441], ["Al", 0.3805, 0.3191, 0.7846], ["O", 0.3504, 0.508, 0.6992], ["O", 0.0082, 0.8772, 0.7965], ["O", 0.6919, 0.6785, 0.7029], ["N", 0.8135, 0.6375, 0.6438], ["N", 0.41, 0.2029, 0.8545], ["N", 0.9211, 0.5364, 0.8029], ["O", 0.274, 0.3817, 0.8426], ["Al", 0.415, 0.035, 0.87], ["N", 0.7153, 0.403, 0.8529], ["N", 0.8339, 0.1602, 0.6462], ["Al", 0.4922, 0.9196, 0.9306], ["Al", 0.1649, 0.6134, 0.9384], ["N", 0.0295, 0.2953, 0.8036], ["Al", 0.3334, 0.5716, 0.8373], ["N", 0.19, 0.1807, 0.6988], ["Al", 0.3181, 0.0106, 0.9452], ["N", 0.5102, 0.9893, 0.6452], ["O", 0.1043, 0.4767, 0.7576], ["Al", 0.5008, 0.8284, 0.6619], ["N", 0.1628, 0.3367, 0.6467], ["Al", 0.345, 0.6573, 0.7186], ["Al", 0.3322, 0.4993, 0.6603], ["N", 0.3558, 0.686, 0.9556], ["Al", 0.2325, 0.0627, 0.8361], ["N", 0.6471, 0.7731, 0.7631], ["Al", 0.2958, 0.0909, 0.7134], ["N", 0.2802, 0.3145, 0.9085], ["Si", 0.5907, 0.0973, 0.7738], ["N", 0.1388, 0.9725, 0.7376], ["N", 0.495, 0.0252, 0.962], ["N", 0.8327, 0.9971, 0.7058], ["Al", 0.1119, 0.0321, 0.7736], ["N", 0.9689, 0.9753, 0.9638], ["Si", 0.1276, 0.5433, 0.8848], ["Al", 0.565, 0.3092, 0.8265], ["N", 0.9333, 0.1034, 0.9104], ["Al", 0.942, 0.9634, 0.8845], ["Al", 0.8487, 0.5803, 0.836], ["Al", 0.6656, 0.6361, 0.7859], ["Al", 0.7735, 0.4281, 0.7749], ["Al", 0.8854, 0.4074, 0.9328], ["N", 0.7473, 0.1179, 0.7555], ["O", 0.0131, 0.5241, 0.9639], ["Si", 0.6406, 0.6901, 0.8478], ["Al", 0.0269, 0.0572, 0.7215], ["N", 0.5518, 0.3556, 0.9176], ["N", 0.0031, 0.4474, 0.8587], ["Si", 0.9948, 0.847, 0.9485], ["N", 0.5092, 0.5088, 0.9587], ["Al", 0.0036, 0.4667, 0.7236], ["Al", 0.6628, 0.1516, 0.6588], ["N", 0.0753, 0.4364, 0.917], ["O", 0.335, 0.1873, 0.6436], ["Al", 0.4873, 0.9795, 0.7135]]}, "definitions": "The barrier for holes is the channel's valence edge less the insulator's, and that for electrons is the insulator's conduction edge less the channel's. By our own rule, the glass's valence edge passes over one filled level for every 20 anions, which in oxides usually puts it 0.2 to 0.7 eV under the highest, and with nitrogen can put it further. Its conduction edge passes over up to as many empty levels that are spread over fewer than ten atoms.", "run_times": ["r²SCAN and HSE06 on the channel's crystal (8 atoms): 8 s on 16 vCPUs (Intel Xeon).", "melt, quench and vibrations of the glass with PET-MAD, 6 runs (131 atoms): 1,709 to 1,812 s each on 4 vCPUs (Intel Xeon).", "r²SCAN relaxation of the glass in the DFT code, 6 runs (131 atoms): 104 to 210 s each on 16 vCPUs (AMD EPYC, Intel Xeon).", "levels of the glass in the DFT code, once with HSE06 and twice with dielectric-dependent PBE0, 6 runs (131 atoms): 132 to 283 s each on 16 vCPUs (AMD EPYC).", "melt and quench of the insulator on the channel with PET-MAD, 10 runs (308 atoms): 1,050 to 4,921 s each on 16 vCPUs (AMD EPYC, Intel Xeon).", "r²SCAN relaxation of the stack in the DFT code, 10 runs (404 atoms): 134 to 427 s each on 16 vCPUs (AMD EPYC, Intel Xeon)."]}